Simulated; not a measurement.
{"property": "hyperfine couplings of a paramagnetic defect, as ESR and ENDOR would see them", "host": "α-quartz SiO₂", "formula": "SiO2", "defect": "Sn on a site of Si next to an interstitial F", "symbol": "Sn_Si–F_i", "charge": 0, "spin_S": "1/2", "method": "Every coupling is calculated by DFT, and not measured, in the plane-wave PAW program VASP 6.6.1 (a patched build), with the tensors as in Szász, Hornos, Marsman and Gali (Phys. Rev. B 88, 075202). Each is under its method's name: the screened hybrid HSE06; DD-PBE0, an unscreened hybrid with a share of 1/ε∞ = 0.417 of exact exchange (with ε∞ from r²SCAN in our DFT code); the meta-GGA r²SCAN; or the GGA PBEsol. With less exact exchange a trapped carrier tends to spread further. The cell has 144 sites, on r²SCAN's lattice from our DFT code, with the Γ point alone, a cutoff of 400 eV and the PAW files F, O, Si_GW and Sn_d_GW. The starting structure and the spin came from an earlier search over sites, shapes and spins, in r²SCAN and HSE06 in our DFT code. HSE06 relaxed it at that spin, aiming at forces under 0.05 eV/Å. Each method was then made self-consistent at that one structure and spin, from HSE06's orbitals. The contact term includes VASP's perturbative term for the core's polarisation at F and O, which VASP finds with a GGA's potential in every method. It leaves out the frozen core's polarisation at Si and Sn. The calculation is scalar-relativistic, with no spin–orbit coupling, and so has no g shift and no orbital term. It has no vibrations either. Nuclear spins, moments and abundances are from EasySpin's table, after Stone (IAEA INDC(NDS)-0658 and 0650).", "lab_check": "For nuclei other than transition-metal guests' own, the method passed its check against 73 measured couplings of 45 centres: HSE06's median error in a coupling's size was 7%, with 65 within 30%. DD-PBE0's was 7%, r²SCAN's 10% and PBEsol's 19%. HSE06's median error in 16 measured quadrupole couplings' sizes was 8%, and 58 of 71 centres had the point group of their source's model. Signs weren't checked, and many of the measured values were read from abstracts or from others' tables. Another 8 measured centres have no finished calculation.", "known_error": "In tests in HSE06 on a few centres, the largest coupling of the atom with the most spin changed by up to 7% in a cell twice as large (5 centres, in SiC, AlN, Si₃N₄ and HfO₂), by up to 3% with a higher cutoff and finer grids (9 centres), and by under 1% when relaxed further (10). In the first two of those tests, weaker couplings changed by up to 11% and 6%. All of those were at the Γ point. For five more centres in smaller cells of InGaZnO₄, In₂O₃ and ZnO, three of them at a mean-value point, the higher cutoff and finer grids changed none by over 4%. In narrower gaps the spin reaches further, and the errors are larger: for Se⁺ in Si, in PBEsol, 512 sites on a mesh changed the nearest Si's coupling by about 20%, and a weaker one by over a factor of two. Each PAW file was tested on a few small radicals or free ions, against all-electron X2C in PySCF in the same functional, with the coupling's operator by our own code. Each isotope below has VASP's error in a for the worst test with s-like spin, and for the worst with pure p or d spin, whose a comes from polarisation alone, where there was such a test. Those errors are percentages of the all-electron HSE06 value, and a positive one lies on the side away from zero. With p or d spin, much of r²SCAN's and PBEsol's difference from HSE06 in a is this error in the core's treatment, so b and the atoms' spins compare the functionals more fairly. The field gradients weren't tested in that way. Quadrupole couplings of B, Zn, Ga, Ge and In may be somewhat off. Searching 61 defects again, with three times the random moves, found a lower state at 7 of their 183 stable charges (4%).", "definitions": "Couplings are for H = S·A·I, with the state's whole spin S, and include the sign of the isotope's magnetic moment. The isotropic part a is the contact term. The axial part b is half of the dipolar principal value of largest size, so an axial tensor has a + 2b along its axis and a − b across it. At g = 2, 28.0 MHz splits a line by 1 mT. Vzz is the electric field gradient's principal value of largest size, and η is |Vxx − Vyy|/|Vzz|. In the methods other than HSE06, b and Vzz are from the principal values whose axes lie nearest to HSE06's. An atom's spin is the net spin, in electrons, of all the space that is nearer to it than to any other atom, so a vacancy's is shared among its neighbours. The parts by angular momentum are those within its PAW sphere, which misses much of a diffuse orbital and can take in some of a neighbour's. Places are in Å from the defect's middle. They and the axes are in the Cartesian frame of the primitive cell below. A small v is a vacancy.", "notes": ["DD-PBE0 gathers the spin more tightly, and has a force of 0.4 eV/Å at this structure. In a host that screens so weakly HSE06 can still spread a hole too far."], "structure_in_HSE06": {"in_words": "One Sn lies on a 4-fold site of Si, with 4 O at 1.90 to 2.07 Å and 1 F at 2.02 Å. One F lies between the sites, with 1 Sn at 2.02 Å and 4 O at 2.06 to 2.66 Å. Those two atoms are 2.02 Å apart.", "atoms_as_element_x_y_z_spin": ["Sn -0.16 -0.01 1.00 -0.01", "F 0.16 0.01 -1.00 0.26", "O 1.63 0.13 1.62 0.00", "O -1.09 1.61 0.62 0.00", "O -1.15 -0.81 2.44 0.00", "O -0.30 -1.77 -0.07 0.71"]}, "spin_on_all_atoms_by_element": {"HSE06": {"F": 0.26, "O": 0.75, "Si": 0.0, "Sn": -0.01}, "DD-PBE0": {"F": 0.22, "O": 0.8, "Si": 0.0, "Sn": -0.01}, "r²SCAN": {"F": 0.27, "O": 0.74, "Si": 0.0, "Sn": -0.01}, "PBEsol": {"F": 0.29, "O": 0.71, "Si": 0.0, "Sn": -0.01}}, "isotopes": {"¹⁹F": {"I": "1/2", "γ/2π_MHz/T": 40.078, "natural_abundance_percent": 100.0, "tests_on_radicals": {"with s-like spin": {"all_electron_a_in_HSE06_MHz": 999, "VASP's_error_percent": {"HSE06": -1, "r²SCAN": 7, "PBEsol": 0}}, "with pure p spin": {"all_electron_a_in_HSE06_MHz": 153, "VASP's_error_percent": {"HSE06": 32, "r²SCAN": 205, "PBEsol": 59}}, "VASP's_error_in_b_in_HSE06_percent": 1}}, "¹¹⁹Sn": {"I": "1/2", "γ/2π_MHz/T": -15.966, "natural_abundance_percent": 8.59, "tests_on_radicals": {"with s-like spin": {"all_electron_a_in_HSE06_MHz": -4108, "VASP's_error_percent": {"HSE06": -2, "r²SCAN": -3, "PBEsol": 4}}, "with pure p spin": {"all_electron_a_in_HSE06_MHz": -1134, "VASP's_error_percent": {"HSE06": -9, "r²SCAN": -22, "PBEsol": 8}}, "VASP's_error_in_b_in_HSE06_percent": 0}}, "¹⁷O": {"I": "5/2", "γ/2π_MHz/T": -5.774, "Q_barn": -0.0256, "natural_abundance_percent": 0.038, "tests_on_radicals": {"with s-like spin": {"all_electron_a_in_HSE06_MHz": -275, "VASP's_error_percent": {"HSE06": 3, "r²SCAN": 15, "PBEsol": 6}}, "with pure p spin": {"all_electron_a_in_HSE06_MHz": -58.8, "VASP's_error_percent": {"HSE06": 5, "r²SCAN": 69, "PBEsol": 19}}, "VASP's_error_in_b_in_HSE06_percent": 2}}, "²⁹Si": {"I": "1/2", "γ/2π_MHz/T": -8.465, "natural_abundance_percent": 4.6832, "tests_on_radicals": {"with s-like spin": {"all_electron_a_in_HSE06_MHz": -416, "VASP's_error_percent": {"HSE06": 1, "r²SCAN": -5, "PBEsol": 2}}, "with pure p spin": {"all_electron_a_in_HSE06_MHz": -145, "VASP's_error_percent": {"HSE06": 3, "r²SCAN": -15, "PBEsol": 8}}, "VASP's_error_in_b_in_HSE06_percent": -1}}}, "about_the_shells": "No symmetry was imposed on the runs. The approximate point group has those of the crystal's operations that keep the nearby atoms within 0.07 Å (0.2 Å in a flexible network, if its bonds match), and the main spins and their couplings within 15%, in HSE06 or on a mesh if one was run. Spins and tensors are averaged over it, since the supercell and its k-point often have less symmetry than the defect. Where they split like nuclei by more than that, the group found is too low. A shell is the nuclei of one element that lie about as far from the defect's middle and whose principal values match within about 5% of the largest, by symmetry or by chance. Its values are their mean, and its place, neighbours and axis are those of one of them. Only the defect's own atoms, those with the most spin and the most strongly coupled are given, and none that lies nearly as close to the defect's image in the next cell. The values are for one frozen structure, whose spin can be gathered on fewer atoms than ESR finds. A real centre that hops or tunnels between like distortions shows their average, and one on another of the host's sites may differ.", "approximate_point_group": "C1", "shells": [{"nucleus": "¹⁹F", "count": 1, "role": "the defect's own", "place_Å": "0.16 0.01 -1.00", "from_the_nearest_atom_with_the_most_spin_Å": 2.06, "neighbours": "1 Sn at 2.02 Å and 1 O at 2.06 Å", "spin_on_each_atom": {"HSE06": 0.262, "DD-PBE0": 0.216, "r²SCAN": 0.272, "PBEsol": 0.294}, "spin_in_its_sphere_in_HSE06": {"s": 0.004, "p": 0.253}, "isotropic_a_MHz": {"HSE06": 279, "DD-PBE0": 360, "r²SCAN": 346, "PBEsol": 143}, "core's_part_of_a_in_HSE06_MHz": -370, "axial_b_MHz": {"HSE06": 518, "DD-PBE0": 447, "r²SCAN": 527, "PBEsol": 542}, "principal_values_in_HSE06_MHz": [1315, -241, -238], "axis_of_b_in_HSE06": "0.23 0.90 -0.37"}, {"nucleus": "¹¹⁹Sn", "count": 1, "role": "the defect's own", "place_Å": "-0.16 -0.01 1.00", "from_the_nearest_atom_with_the_most_spin_Å": 2.07, "neighbours": "4 O at 1.90 to 2.07 Å and 1 F at 2.02 Å", "spin_on_each_atom": {"HSE06": -0.01, "DD-PBE0": -0.011, "r²SCAN": -0.009, "PBEsol": -0.008}, "spin_in_its_sphere_in_HSE06": {"s": -0.005, "p": -0.009, "d": -0.003}, "isotropic_a_MHz": {"HSE06": 192, "DD-PBE0": 209, "r²SCAN": 170, "PBEsol": 171}, "axial_b_MHz": {"HSE06": 10.5, "DD-PBE0": 12.2, "r²SCAN": 8.89, "PBEsol": 6.39}, "principal_values_in_HSE06_MHz": [213, 183, 180], "axis_of_b_in_HSE06": "-0.04 0.52 0.85"}, {"nucleus": "¹⁷O", "count": 1, "role": "the one with the most spin in HSE06", "place_Å": "-0.30 -1.77 -0.07", "neighbours": "1 Si at 1.68 Å and 1 Sn at 2.07 Å", "spin_on_each_atom": {"HSE06": 0.713, "DD-PBE0": 0.776, "r²SCAN": 0.676, "PBEsol": 0.601}, "spin_in_its_sphere_in_HSE06": {"s": 0.011, "p": 0.598}, "isotropic_a_MHz": {"HSE06": -48.9, "DD-PBE0": -62.2, "r²SCAN": -89.9, "PBEsol": -28.5}, "core's_part_of_a_in_HSE06_MHz": 97.1, "axial_b_MHz": {"HSE06": -115, "DD-PBE0": -124, "r²SCAN": -109, "PBEsol": -94.9}, "principal_values_in_HSE06_MHz": [-278, 66.4, 65.0], "axis_of_b_in_HSE06": "0.17 0.77 -0.62", "quadrupole_coupling_eQVzz/h_MHz": {"HSE06": -10.4, "DD-PBE0": -11.7, "r²SCAN": -9.55, "PBEsol": -7.76}, "η_in_HSE06": 0.72}, {"nucleus": "²⁹Si", "count": 1, "place_Å": "0.91 -2.69 -0.79", "from_the_nearest_atom_with_the_most_spin_Å": 1.68, "neighbours": "4 O at 1.59 to 1.68 Å", "spin_on_each_atom": {"HSE06": -0.002, "DD-PBE0": -0.003, "r²SCAN": -0.004, "PBEsol": -0.001}, "spin_in_its_sphere_in_HSE06": {"s": -0.003, "p": -0.006, "d": 0.002}, "isotropic_a_MHz": {"HSE06": 23.9, "DD-PBE0": 27.0, "r²SCAN": 24.9, "PBEsol": 21.1}, "axial_b_MHz": {"HSE06": -0.63, "DD-PBE0": -0.54, "r²SCAN": -0.53, "PBEsol": -0.64}, "principal_values_in_HSE06_MHz": [25.1, 24.0, 22.7]}, {"nucleus": "²⁹Si", "count": 1, "place_Å": "2.34 -4.53 1.09", "from_the_nearest_atom_with_the_most_spin_Å": 3.98, "neighbours": "4 O at 1.60 to 1.62 Å", "spin_on_each_atom": {"HSE06": 0.0, "DD-PBE0": 0.0, "r²SCAN": 0.0, "PBEsol": 0.0}, "isotropic_a_MHz": {"HSE06": 0.82, "DD-PBE0": 0.82, "r²SCAN": 1.14, "PBEsol": 1.11}, "axial_b_MHz": {"HSE06": -0.19, "DD-PBE0": -0.19, "r²SCAN": -0.18, "PBEsol": -0.19}, "principal_values_in_HSE06_MHz": [1.06, 0.97, 0.45], "axis_of_b_in_HSE06": "-0.62 0.72 -0.32"}, {"nucleus": "²⁹Si", "count": 1, "place_Å": "2.31 -0.55 -2.56", "from_the_nearest_atom_with_the_most_spin_Å": 3.81, "neighbours": "4 O at 1.60 to 1.62 Å", "spin_on_each_atom": {"HSE06": 0.0, "DD-PBE0": 0.0, "r²SCAN": 0.0, "PBEsol": 0.0}, "isotropic_a_MHz": {"HSE06": 0.34, "DD-PBE0": 0.3, "r²SCAN": 0.52, "PBEsol": 0.53}, "axial_b_MHz": {"HSE06": -0.37, "DD-PBE0": -0.35, "r²SCAN": -0.39, "PBEsol": -0.41}, "principal_values_in_HSE06_MHz": [0.79, 0.63, -0.41], "axis_of_b_in_HSE06": "0.78 0.01 -0.62"}], "agreement_between_methods": {"about": "Each is against HSE06. The overlap is 1 − Σ|s − s′|/Σ(|s| + |s′|) over all atoms, and is 1 where their spins are the same. The counts and the mean are over the shells above that have a principal value of 5 MHz or more in HSE06, and the mean is of the changes' sizes, in the principal value whose axis lies nearest to that of HSE06's largest.", "DD-PBE0": {"overlap_of_the_atoms'_spins": 0.94, "shells_with_the_same_sign_of_a": "4 of 4", "same_strongest_shell": true, "mean_change_in_the_largest_principal_value_percent": 9}, "r²SCAN": {"overlap_of_the_atoms'_spins": 0.96, "shells_with_the_same_sign_of_a": "4 of 4", "same_strongest_shell": true, "mean_change_in_the_largest_principal_value_percent": 8}, "PBEsol": {"overlap_of_the_atoms'_spins": 0.89, "shells_with_the_same_sign_of_a": "4 of 4", "same_strongest_shell": true, "mean_change_in_the_largest_principal_value_percent": 13}}, "host_crystal": {"space_group": "P3_221", "primitive_cell_Å": ["4.9192 0.0000 0.0000", "-2.4596 4.2602 0.0000", "0.0000 0.0000 5.4160"], "supercell_matrix": [[-2, 1, 0], [-2, -3, 0], [2, 1, 2]], "nearest_image_Å": 13}, "run_times": ["a rough start in PBEsol or PBEsol+U, an HSE06 relaxation, and the couplings in HSE06 and then in the three other methods, in VASP (145 atoms): 6,542 s on 16 vCPUs (Intel Xeon)."]}